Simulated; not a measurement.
{"formula": "La2GaSi", "space_group": "P2_1/m", "property": "a calculation that gave no result", "of": {"calculation": "the spins' linear response", "settings": {"transition": "Néel", "functional": "r2SCAN"}}, "method": {"name": "the spins' linear response, for the crystal as relaxed in r²SCAN", "program": "dft"}, "notes": ["The remaining notes are on the crystal's structure and ground state.", "r²SCAN can give a metal moments that are too large, or that the real one lacks, and can choose the wrong order."], "structure": {"cell": {"a": 6.175, "b": 4.139, "c": 8.925, "beta": 108.34}, "sites": [["La", "2e", 0.2073, 0.25, 0.4286], ["La", "2e", 0.7175, 0.25, 0.929], ["Ga", "2e", 0.6467, 0.25, 0.2815], ["Si", "2e", 0.1533, 0.25, 0.7849]], "relaxed_in": "r²SCAN", "starting_structure": "a calculated one from the Alexandria database"}, "ground_state": {"method": "r²SCAN", "program": "dft", "energy_above_hull_meV_per_atom": 0, "magnetic_order": "antiferromagnetic"}, "notes_on_the_results": {"notes": ["The calculation in r²SCAN gave no ordering temperature. The response couldn't be completed, as happens where a moment dies on the finer mesh or the state is unstable, so there are no values."]}, "run_times": {"this_calculation": ["r²SCAN single point (16 atoms, 40 k-points, spin-polarised, light settings): 10 s on 16 vCPUs (AMD EPYC).", "r²SCAN single point with exchange couplings, stopped by an error (16 atoms, 192 k-points, spin-polarised): 4.3 min on 16 vCPUs (AMD EPYC).", "Together these used 72 vCPU-minutes."]}}